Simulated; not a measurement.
{"formula": "VTe3", "space_group": "Cmcm", "property": "Bader charges", "method": {"name": "r²SCAN+rVV10, with Bader's analysis of the density", "program": "our DFT code", "known_error": "In our tests on over 100 crystals, our DFT code's and VASP's mean charges of an element differed by 0.01 e in the median, and by about 0.3 e at most, in perchlorates, where our DFT code's match a calculation with all the electrons."}, "notes": ["Sites are numbered by element in the order of the structure's list, and are given only where an element's atoms differ by 0.05 e or more.", "A Bader charge is not an oxidation state: in a salt it's usually smaller, and in an alloy it also counts how the atoms share the space.", "Our own script averages the atoms' charges, and gives any maximum of the density on a bond between two like atoms of a non-metal or metalloid to those atoms.", "Electrons between the atoms, as in an electride, count as an atom's unless the density has a maximum there.", "The values leave out spin–orbit coupling.", "The remaining notes are on the crystal's structure and ground state.", "r²SCAN+rVV10 can give a metal moments that are too large, or that the real one lacks, and can choose the wrong order."], "caution": "The crystal's structure or ground state is in some doubt; see the notes after the results.", "structure": {"cell": {"a": 3.548, "b": 13.513, "c": 8.417}, "sites": [["V", "4c", 0, 0.2377, 0.25], ["Te", "4c", 0, 0.5885, 0.25], ["Te", "8f", 0, 0.1486, 0.5643]], "relaxed_in": "r²SCAN+rVV10", "starting_structure": "a calculated one from the Alexandria database"}, "values": {"mean_charges_e": {"V": 1.1, "Te": -0.37}, "charges_of_unlike_sites_e": {"Te1": -0.34, "Te2": -0.38}, "mean_basin_volumes_Å3": {"V": 11.1, "Te": 29.9}}, "ground_state": {"method": "r²SCAN+rVV10", "program": "our DFT code", "energy_above_hull_meV_per_atom": 162, "magnetic_order": "antiferromagnetic"}, "notes_on_the_results": {"notes": ["The remaining notes are on the crystal's structure and ground state.", "Another structure of this formula, one built by analogy with a form of CrTe₃, in space group P2_1/c, lies 105 meV per atom below the crystal.", "In its magnetic order, a distortion shifts atoms by up to 0.02 Å, which is averaged out in the structure that is given."]}, "run_times": {"this_property": ["Our DFT code, r²SCAN+rVV10 single point with Bader charges (16 atoms, 324 k-points, spin-polarised): 1.8 min on 16 vCPUs (AMD EPYC)."]}}